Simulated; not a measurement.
{"formula": "AgMnSnS4", "space_group": "Imma", "property": "surface energy and band edges", "of": {"face": "(0 0 1)", "terminations": ["half a plane of Ag, with 2 S at 0.98 Å beneath it as cut", "half a plane of Ag, with 2 S at 1.54 Å beneath it as cut"]}, "method": {"name": "r²SCAN on a slab", "program": "dft"}, "notes": ["The cut leaves half of one plane on each side, and a face that ends in a whole plane can have very different values.", "The cut breaks 3.8 Ag–S (2.47 to 2.52 Å), 3.8 Mn–S (2.68 Å) and 3.8 Sn–S (2.62 Å) bonds per nm², for the two new faces together.", "The slab's two sides differ, so its energy and stress are their means, and any pair of numbers is in the order of the terminations.", "The slab is bare and stoichiometric. A learned potential (PET-OMat) chose its cut.", "The values leave out spin–orbit coupling.", "The remaining notes are on the crystal's structure and ground state.", "r²SCAN can choose the wrong magnetic order, or give one to a crystal that really has none."], "caution": "Some of these results are doubtful; see the notes after them.", "structure": {"cell": {"a": 7.153, "b": 7.399, "c": 11.099}, "sites": [["Ag", "4e", 0, 0.25, 0.6473], ["Mn", "4c", 0.25, 0.25, 0.25], ["Sn", "4a", 0, 0, 0], ["S", "8h", 0, 0.0335, 0.2354], ["S", "8i", 0.244, 0.25, 0.0084]], "relaxed_in": "r²SCAN", "starting_structure": "a calculated one from the Alexandria database", "slab": {"atoms": 84, "thickness_A": 16.6, "surface_cell": {"a": 7.4, "b": 14.31, "gamma": 90.0}}}, "values": {"mean_surface_energy_J_per_m2": null, "ionisation_energy_eV": null, "electron_affinity_eV": null}, "ground_state": {"method": "r²SCAN", "program": "dft", "energy_above_hull_meV_per_atom": 0, "magnetic_order": "antiferromagnetic"}, "notes_on_the_results": {"notes": ["As cut, the slab seems to have an electric field inside, from a polar cut or from charge that passes between its sides, and it wasn't relaxed. Another termination of this face needn't have one. Such a field tilts a slab's levels, and makes its energy depend on its thickness. So its figures are unreliable, and none is given as a value.", "The remaining notes are on the crystal's structure and ground state.", "Calculated moments can open a gap as narrow as this crystal's in one that is really a metal, as r²SCAN's do in TaSe₂, though a real gap may also be wider."], "on_the_method": {"known_error": "None applies, since it gives no value."}}, "run_times": {"this_property": ["The learned potential PET-OMat, first guess at the structure, which DFT may not use (14 atoms): 11 s on 4 vCPUs (AMD EPYC).", "The learned potential PET-OMat, screening and relaxations of candidate slabs, 3 runs (at most 96 atoms): from 86 s (1 face) to 6.8 min (12 faces) on 16 vCPUs (AMD EPYC), summing to 9.8 min.", "r²SCAN single point, 31 runs (spin-polarised): from 17 s (14 atoms, 96 k-points) to 12 min (84 atoms, 32 k-points, cell with vacuum) on 16 vCPUs, summing to 78 min.", "r²SCAN relaxation in a fixed cell, 9 runs (spin-polarised, cell with vacuum): from 59 s (28 atoms, 12 k-points, 7 steps) to 6.1 min (42 atoms, 30 k-points, 7 steps) on 16 vCPUs (Intel Xeon), summing to 29 min.", "r²SCAN single point with band energies, 5 runs (spin-polarised): from 6 s (14 atoms, 4×4×4 k-mesh, bands at 1 k-point) to 8.1 min (42 atoms, 64 k-points, bands at 20 k-points, cell with vacuum) on 16 vCPUs, summing to 20 min.", "r²SCAN single point with band energies (14 atoms, 3×3×3 k-mesh, bands at 1 k-point, spin-polarised): 16 s on 4 vCPUs (Intel Xeon).", "HSE06 single point with band energies, 2 runs (14 atoms, 3×3×3 k-mesh, spin-polarised): 42 s (bands at 3 k-points) and 55 s (bands at 4 k-points) on 16 vCPUs (Intel Xeon).", "PBEsol+U single point, 2 runs (14 atoms, 2×2×2 k-mesh, spin-polarised): 7 s each on 4 vCPUs (AMD EPYC).", "PBEsol+U search for the lowest filling of the orbitals (14 atoms, 2×2×2 k-mesh, spin-polarised, light settings): 9 s on 4 vCPUs (AMD EPYC).", "HSE06 single point with band energies, 2 runs (14 atoms, 3×3×3 k-mesh, spin-polarised): 42 s (bands at 7 k-points) and 42 s (bands at 8 k-points) on 16 vCPUs (AMD EPYC).", "HSE06 single point, 4 runs (spin-polarised, cell with vacuum): from 2.8 min (28 atoms, 9 k-points) to 16 min (56 atoms, 6 k-points) on 16 vCPUs, summing to 32 min.", "Together these used 46 vCPU-hours.", "These runs were for 6 cuts of its faces together."]}}